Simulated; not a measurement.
{"subject": "Diffusion of Mo along the coincidence interface of Ru(0001) with N-terminated WC-type TaN(0001)", "series": ["Solutes and the host's own atoms diffusing along the coincidence interface of Ru(0001) with N-terminated WC-type TaN(0001), in which the moving element changes", "Diffusion of Mo along interfaces of Ru (hcp), in which the liner or cap changes"], "method": "Plane-wave PAW r²SCAN, at a cutoff of 510 eV, with no spin–orbit coupling, zero-point energy, tunnelling or entropy. The periodic cell has 187 sites and one defect, 10.8 Å from its images. Its size is fixed, as are the atoms at its second interface, 12.3 Å away through the Ru and 10.0 Å on the other side. The perfect crystal's cell has 96 sites, and meshes that are about as dense. A learned potential proposed the defect's forms and the hops between them, some of several atoms at once, from 4.5 Å into the Ru, where heights are negative, to 1.0 Å beyond the interface. The guest wasn't tried on the sites of the TaN or inside that, where it may lie lower. An optimiser of ours then relaxed on r²SCAN's forces the forms that might be lowest, and the forms and saddles of the lowest routes, aiming at 0.03 eV/Å, on 4 k-points and with a Gaussian smearing of 0.25 eV. Those runs had no spin. It passed by those of the host's hops that the potential, corrected by the case's DFT results, put about 0.3 eV or more under their route's top. For some lesser hop it found only a path that stays under the route's top, and no saddle. Hops in which atoms pass from site to site in a ring round the cell were left out. Each relaxed hop was traced from end to end, in steps that move no atom by more than about 1 Å, so a short one may have no points but its ends and its top. No frequencies were calculated. Each energy is a single point on 25 k-points, with a search for lower electronic states, extrapolated from a smearing of 0.15 eV. There the program solves a few k-points and interpolates to the rest, and the search's trials take a coarser mesh. The other methods are such single points on r²SCAN's deciding structures, on 25 k-points, scaled to their own volume of Ru: PBEsol (480 eV, lengths × 0.9954) and RPBE (480 eV, lengths × 1.0116). Lengths, charges and moments are r²SCAN's. A route is a chain of hops that carries Mo on without end, at least partly along the named direction, and its migration barrier is its highest point over that defect's lowest form. A guest and its vacancy or extra atom travel together, within about half the cell's width, so routes on which they part are left out. Each activation energy counts from the lowest state in its own cell, so where the interface binds the mover it can have a higher one than the crystal and still carry more. An activation energy adds the cost of forming that defect from the lowest state of Mo in the same cell, with the host's atoms taken from or given to the perfect crystal.", "known_errors": "In random cases without a gap, a second search, twice as hard and on another potential, changed the easiest direction's value by 0.03 eV on average (2% of the mean value), and by over 0.1 eV in 4 of 32, and the other direction's by 0.02 eV on average (1% of the mean value), and by over 0.1 eV in 3 of 32. In tests, mostly of metals' grain boundaries, a new search in a cell of about twice the area changed the easiest direction's value by 0.15 eV on average (8% of the mean value), and by over 0.1 eV in 7 of 12, and the other direction's by 0.13 eV on average (6% of the mean value), and by over 0.1 eV in 3 of 11. One ordered boundary or interface at 0 K isn't a real one, which is more disordered and has many routes.", "lab_check": "This sort missed its lab check, of activation energies along wires' interfaces. Differences between liners or caps were off by 0.39 eV, or 128% of their measured size. Real liners and caps are often amorphous, and ours are crystals.", "clean_interface": {"method": "r²SCAN", "surface_cells_of_wire_and_partner": [16, 13], "angle_between_their_shortest_lattice_vectors_deg": 13.9, "wire_strain_percent": 0, "partner_principal_strains_percent": [2.2, 2.2], "wire_thickness_A": 12.3, "partner_thickness_A": 10.0, "wire_atoms_in_a_full_layer": 16, "wire_atoms_added_at_the_interface": 0, "wires_outer_layers": [{"atoms": 16, "spacing_from_the_partners_first_layer_A": 1.81}], "pairs_across_the_interface": {"Ru-N": {"shortest_A": 1.97, "within_2.6_A": {"pairs_per_nm2": 18.7, "mean_A": 2.11}}, "Ru-Ta": {"shortest_A": 2.98, "within_3.79_A": {"pairs_per_nm2": 35.5, "mean_A": 3.43}}}, "work_of_separation_J_m2": 3.05, "work_of_parting_one_layer_within_the_wire_J_m2": 5.81, "found_by": "learned potentials' searches over translations and the number of the wire's atoms, with the lowest forms relaxed in r²SCAN. The orientation and termination were chosen, and the interface was kept sharp."}, "in_the_perfect_crystal": [{"defect": "Mo on a site", "searched": {"PET-MAD": {"starts": 5, "forms": 1}, "r²SCAN": {"forms": 1}}, "forms": [{"form": "A", "Mo": {"neighbours_A": {"Ru": [2.65, 2.65, 2.65, 2.65, 2.65, 2.65, 2.72, 2.72, 2.72, 2.72, 2.72, 2.72]}, "next_atom_beyond_those_A": 3.78, "Voronoi_volume_A3": 13.7, "from_the_nearest_Ru_site_A": 0.0, "Bader_charge_e": 0.85}, "over_the_lowest_form_eV": {"r²SCAN": 0.0}}], "lowest_form_over_the_lowest_state_of_Mo_here_eV": {"r²SCAN": 0.0, "PBEsol": 0.0, "RPBE": 0.0}}, {"defect": "Mo in place of Ru, with one Ru vacancy", "searched": {"PET-MAD": {"starts": 40, "forms": 15, "paths": 56}, "r²SCAN": {"forms": 11, "paths": 4, "further_tops_looked_at": 10}}, "forms": [{"form": "A", "Mo": {"neighbours_A": {"Ru": [2.64, 2.65, 2.65, 2.66, 2.67, 2.68, 2.69, 2.71, 2.71, 2.72, 2.73, 2.73]}, "next_atom_beyond_those_A": 3.76, "Voronoi_volume_A3": 13.7, "from_the_nearest_Ru_site_A": 0.03, "Bader_charge_e": 0.86}, "emptiest_Ru_site_before_it_was_emptied": {"neighbours_A": {"Ru": [2.64, 2.64, 2.64, 2.64, 2.64, 2.64, 2.7, 2.7, 2.7, 2.7, 2.7, 2.7]}, "next_atom_beyond_those_A": 3.78, "Voronoi_volume_A3": 13.5}, "nearest_atom_to_that_site_now_A": 2.59, "Mo_to_that_A": 5.02, "over_the_lowest_form_eV": {"r²SCAN": 0.0}}, {"form": "B", "Mo": {"neighbours_A": {"Ru": [2.65, 2.65, 2.65, 2.65, 2.65, 2.65, 2.72, 2.72, 2.72, 2.72, 2.74, 2.74]}, "next_atom_beyond_those_A": 3.77, "Voronoi_volume_A3": 13.7, "from_the_nearest_Ru_site_A": 0.0, "Bader_charge_e": 0.87}, "emptiest_Ru_site_before_it_was_emptied": {"neighbours_A": {"Ru": [2.64, 2.64, 2.64, 2.64, 2.64, 2.64, 2.7, 2.7, 2.7, 2.7, 2.7, 2.7]}, "next_atom_beyond_those_A": 3.78, "Voronoi_volume_A3": 13.5}, "nearest_atom_to_that_site_now_A": 2.61, "Mo_to_that_A": 5.41, "over_the_lowest_form_eV": {"r²SCAN": 0.0}}, {"form": "C", "Mo": {"neighbours_A": {"Ru": [2.62, 2.62, 2.63, 2.63, 2.68, 2.69, 2.69, 2.72, 2.72, 2.78, 2.78]}, "next_atom_beyond_those_A": 3.71, "Voronoi_volume_A3": 14.9, "from_the_nearest_Ru_site_A": 0.09, "Bader_charge_e": 0.83}, "emptiest_Ru_site_before_it_was_emptied": {"neighbours_A": {"Ru": [2.64, 2.64, 2.64, 2.64, 2.64, 2.64, 2.7, 2.7, 2.7, 2.7, 2.7, 2.7]}, "next_atom_beyond_those_A": 3.78, "Voronoi_volume_A3": 13.5}, "nearest_atom_to_that_site_now_A": 2.55, "Mo_to_that_A": 2.55, "over_the_lowest_form_eV": {"r²SCAN": 0.02}}, {"form": "D", "Mo": {"neighbours_A": {"Ru": [2.65, 2.65, 2.65, 2.65, 2.65, 2.66, 2.71, 2.72, 2.72, 2.72, 2.72, 2.76]}, "next_atom_beyond_those_A": 3.77, "Voronoi_volume_A3": 13.7, "from_the_nearest_Ru_site_A": 0.01, "Bader_charge_e": 0.85}, "emptiest_Ru_site_before_it_was_emptied": {"neighbours_A": {"Ru": [2.64, 2.64, 2.64, 2.64, 2.64, 2.64, 2.7, 2.7, 2.7, 2.7, 2.7, 2.7]}, "next_atom_beyond_those_A": 3.78, "Voronoi_volume_A3": 13.5}, "nearest_atom_to_that_site_now_A": 2.6, "Mo_to_that_A": 4.65, "over_the_lowest_form_eV": {"r²SCAN": 0.07}}, {"form": "E", "Mo": {"neighbours_A": {"Ru": [2.65, 2.65, 2.65, 2.65, 2.65, 2.65, 2.72, 2.72, 2.72, 2.72, 2.73, 2.73]}, "next_atom_beyond_those_A": 3.78, "Voronoi_volume_A3": 13.7, "from_the_nearest_Ru_site_A": 0.0, "Bader_charge_e": 0.85}, "emptiest_Ru_site_before_it_was_emptied": {"neighbours_A": {"Ru": [2.64, 2.64, 2.64, 2.64, 2.64, 2.64, 2.7, 2.7, 2.7, 2.7, 2.7, 2.7]}, "next_atom_beyond_those_A": 3.78, "Voronoi_volume_A3": 13.5}, "nearest_atom_to_that_site_now_A": 2.61, "Mo_to_that_A": 6.02, "over_the_lowest_form_eV": {"r²SCAN": 0.08}}], "lowest_form_over_the_lowest_state_of_Mo_here_eV": {"r²SCAN": 2.81, "PBEsol": 3.04, "RPBE": 2.65}, "main_hops": [{"hop": 1, "between_forms": ["C", "C"], "atoms_that_move_A": [["Mo", 2.46]], "Mo_at_the_top": {"neighbours_A": {"Ru": [2.45, 2.45, 2.45, 2.45]}, "next_atom_beyond_those_A": 2.99, "Voronoi_volume_A3": 17.3, "Bader_charge_e": 0.84}, "top_over_its_two_ends_eV": {"r²SCAN": [1.59, 1.59]}, "top_over_the_lowest_form_eV": {"r²SCAN": 1.61}}, {"hop": 2, "between_forms": ["C", "D"], "atoms_that_move_A": [["Ru", 2.67]], "Ru_at_the_top": {"neighbours_A": {"Ru": [2.39, 2.44, 2.44, 2.54, 2.8, 2.81, 2.84, 2.84]}, "next_atom_beyond_those_A": 3.45, "Voronoi_volume_A3": 16.7, "Bader_charge_e": 0.08}, "top_over_its_two_ends_eV": {"r²SCAN": [2.31, 2.27]}, "top_over_the_lowest_form_eV": {"r²SCAN": 2.34}}, {"hop": 3, "between_forms": ["E", "B"], "atoms_that_move_A": [["Ru", 2.58]], "Ru_at_the_top": {"neighbours_A": {"Ru": [2.45, 2.45, 2.45, 2.45]}, "next_atom_beyond_those_A": 2.94, "Voronoi_volume_A3": 17.2, "Bader_charge_e": 0.08}, "top_over_its_two_ends_eV": {"r²SCAN": [2.3, 2.37]}, "top_over_the_lowest_form_eV": {"r²SCAN": 2.37}}, {"hop": 4, "between_forms": ["E", "D"], "atoms_that_move_A": [["Ru", 2.68]], "Ru_at_the_top": {"neighbours_A": {"Ru": [2.39, 2.44, 2.44, 2.55, 2.79, 2.81, 2.81, 2.82]}, "next_atom_beyond_those_A": 3.47, "Voronoi_volume_A3": 16.7, "Bader_charge_e": 0.09}, "top_over_its_two_ends_eV": {"r²SCAN": [2.37, 2.38]}, "top_over_the_lowest_form_eV": {"r²SCAN": 2.45}}], "lowest_route_in_any_direction": {"hops_in_a_repeat": 14, "repeat_A": 4.26, "highest_hop": 4, "migration_barrier_eV": {"r²SCAN": 2.45, "PBEsol": 2.52, "RPBE": 2.25}}}, {"defect": "Mo as an interstitial, or on a site beside an interstitial Ru atom", "not_calculated": "The learned potential put this defect's forms, and any routes that it found, over 1 eV above another's."}], "at_the_interface": [{"defect": "Mo on a site", "searched": {"PET-MAD": {"starts": 28, "forms": 12}, "r²SCAN": {"forms": 1}}, "forms": [{"form": "A", "Mo": {"height_A": -0.55, "neighbours_A": {"N": [2.06, 2.31, 2.33]}, "next_atom_beyond_those_A": 2.62, "Voronoi_volume_A3": 12.5, "from_the_nearest_Ru_site_A": 0.44, "Bader_charge_e": 1.2}, "over_the_lowest_form_eV": {"r²SCAN": 0.0}}], "lowest_form_over_the_lowest_state_of_Mo_here_eV": {"r²SCAN": 0.0, "PBEsol": 0.0, "RPBE": 0.0}}, {"defect": "Mo in place of Ru, with one Ru vacancy", "searched": {"PET-MAD": {"starts": 290, "forms": 265, "paths": 323}, "r²SCAN": {"forms": 28, "paths": 15, "further_tops_looked_at": 12}}, "forms": [{"form": "A", "Mo": {"height_A": -0.72, "neighbours_A": {"N": [2.14, 2.34, 2.4], "Ru": [2.6, 2.7, 2.71, 2.74, 2.75, 2.77, 2.78, 2.8, 2.85], "Ta": [2.86]}, "next_atom_beyond_those_A": 3.62, "Voronoi_volume_A3": 12.5, "from_the_nearest_Ru_site_A": 0.25, "Bader_charge_e": 1.15}, "emptiest_Ru_site_before_it_was_emptied": {"height_A": -0.93, "neighbours_A": {"N": [2.17, 2.75, 2.81], "Ru": [2.53, 2.56, 2.6, 2.62, 2.67, 2.7, 2.7, 2.73, 2.75]}, "next_atom_beyond_those_A": 3.38, "Voronoi_volume_A3": 12.7}, "nearest_atom_to_that_site_now_A": 2.22, "Mo_to_that_A": 4.46, "over_the_lowest_form_eV": {"r²SCAN": 0.0}}, {"form": "B", "Mo": {"height_A": -0.72, "neighbours_A": {"N": [2.14, 2.3, 2.44], "Ru": [2.62, 2.71, 2.72, 2.72, 2.74, 2.74, 2.77, 2.78, 2.87], "Ta": [2.86]}, "next_atom_beyond_those_A": 3.67, "Voronoi_volume_A3": 12.5, "from_the_nearest_Ru_site_A": 0.23, "Bader_charge_e": 1.15}, "emptiest_Ru_site_before_it_was_emptied": {"height_A": -0.93, "neighbours_A": {"N": [2.17, 2.75, 2.81], "Ru": [2.53, 2.56, 2.6, 2.62, 2.67, 2.7, 2.7, 2.73, 2.75]}, "next_atom_beyond_those_A": 3.38, "Voronoi_volume_A3": 12.7}, "nearest_atom_to_that_site_now_A": 2.22, "Mo_to_that_A": 4.85, "over_the_lowest_form_eV": {"r²SCAN": 0.01}}, {"form": "C", "Mo": {"height_A": -0.73, "neighbours_A": {"N": [2.09, 2.42, 2.49], "Ru": [2.59, 2.7, 2.71, 2.71, 2.71, 2.77, 2.77, 2.82, 2.85], "Ta": [2.89]}, "next_atom_beyond_those_A": 3.63, "Voronoi_volume_A3": 12.6, "from_the_nearest_Ru_site_A": 0.17, "Bader_charge_e": 1.15}, "emptiest_Ru_site_before_it_was_emptied": {"height_A": -0.93, "neighbours_A": {"N": [2.17, 2.75, 2.81], "Ru": [2.53, 2.56, 2.6, 2.62, 2.67, 2.7, 2.7, 2.73, 2.75]}, "next_atom_beyond_those_A": 3.38, "Voronoi_volume_A3": 12.7}, "nearest_atom_to_that_site_now_A": 2.21, "Mo_to_that_A": 5.37, "over_the_lowest_form_eV": {"r²SCAN": 0.07}}, {"form": "D", "Mo": {"height_A": -0.76, "neighbours_A": {"N": [2.15, 2.17]}, "next_atom_beyond_those_A": 2.64, "Voronoi_volume_A3": 13.3, "from_the_nearest_Ru_site_A": 0.11, "Bader_charge_e": 1.13}, "emptiest_Ru_site_before_it_was_emptied": {"height_A": -0.93, "neighbours_A": {"N": [2.17, 2.75, 2.81], "Ru": [2.53, 2.56, 2.6, 2.62, 2.67, 2.7, 2.7, 2.73, 2.75]}, "next_atom_beyond_those_A": 3.38, "Voronoi_volume_A3": 12.7}, "nearest_atom_to_that_site_now_A": 2.22, "Mo_to_that_A": 2.82, "over_the_lowest_form_eV": {"r²SCAN": 0.16}}, {"form": "E", "Mo": {"height_A": -0.49, "neighbours_A": {"N": [2.05, 2.16, 2.32]}, "next_atom_beyond_those_A": 2.62, "Voronoi_volume_A3": 13.1, "from_the_nearest_Ru_site_A": 0.51, "Bader_charge_e": 1.25}, "emptiest_Ru_site_before_it_was_emptied": {"height_A": -0.82, "neighbours_A": {"N": [2.22, 2.24]}, "next_atom_beyond_those_A": 2.6, "Voronoi_volume_A3": 12.6}, "nearest_atom_to_that_site_now_A": 2.23, "Mo_to_that_A": 2.49, "over_the_lowest_form_eV": {"r²SCAN": 0.31}}], "lowest_form_over_the_lowest_state_of_Mo_here_eV": {"r²SCAN": 0.56, "PBEsol": 0.79, "RPBE": 0.46}, "main_hops": [{"hop": 1, "between_forms": ["one that isn't listed", "one that isn't listed"], "atoms_that_move_A": [["Ru", 2.99]], "Ru_at_the_top": {"height_A": -0.74, "neighbours_A": {"N": [2.03, 2.32], "Ru": [2.45, 2.46, 2.47]}, "next_atom_beyond_those_A": 2.87, "Voronoi_volume_A3": 15.0, "Bader_charge_e": 0.52, "moment_muB": 1.24}, "top_over_the_lowest_form_eV": {"r²SCAN": 2.3}}, {"hop": 2, "between_forms": ["one that isn't listed", "one that isn't listed"], "atoms_that_move_A": [["Ru", 2.89]], "Ru_at_the_top": {"height_A": -0.86, "neighbours_A": {"N": [2.03, 2.59], "Ru": [2.37, 2.47], "Mo": [2.59]}, "next_atom_beyond_those_A": 2.89, "Voronoi_volume_A3": 15.7, "Bader_charge_e": 0.36, "moment_muB": 1.1}, "top_over_the_lowest_form_eV": {"r²SCAN": 2.38}}, {"hop": 3, "between_forms": ["D", "E"], "atoms_that_move_A": [["Mo", 2.57]], "Mo_at_the_top": {"height_A": -0.77, "neighbours_A": {"N": [2.08, 2.33], "Ru": [2.41, 2.43, 2.55]}, "next_atom_beyond_those_A": 2.93, "Voronoi_volume_A3": 15.2, "Bader_charge_e": 1.19, "moment_muB": 0.64}, "top_over_its_two_ends_eV": {"r²SCAN": [2.26, 2.12]}, "top_over_the_lowest_form_eV": {"r²SCAN": 2.42}}], "lowest_route_along_[2-1-10]": {"hops_in_a_repeat": 26, "repeat_A": {"[2-1-10]": 10.82, "[01-10]": 0.0}, "highest_hop": 3, "migration_barrier_eV": {"r²SCAN": 2.42, "PBEsol": 2.6, "RPBE": 2.26}}, "lowest_route_along_[01-10]": {"hops_in_a_repeat": 26, "repeat_A": {"[2-1-10]": 5.41, "[01-10]": 9.37}, "highest_hop": 3, "migration_barrier_eV": {"r²SCAN": 2.42, "PBEsol": 2.6, "RPBE": 2.26}}}, {"defect": "Mo as an interstitial, or on a site beside an interstitial Ru atom", "not_calculated": "The learned potential put this defect's forms, and any routes that it found, over 1 eV above another's."}], "result": {"in the perfect crystal": {"carried_in_r²SCAN_by": "Mo in place of Ru, with one Ru vacancy", "activation_energy_eV": {"r²SCAN": 5.26, "PBEsol": 5.55, "RPBE": 4.9}}, "along [2-1-10]": {"carried_in_r²SCAN_by": "Mo in place of Ru, with one Ru vacancy", "activation_energy_eV": {"r²SCAN": 2.98, "PBEsol": 3.39, "RPBE": 2.72}}, "along [01-10]": {"carried_in_r²SCAN_by": "Mo in place of Ru, with one Ru vacancy", "activation_energy_eV": {"r²SCAN": 2.98, "PBEsol": 3.39, "RPBE": 2.72}}, "segregation_energy_eV_negative_if_bound": {"r²SCAN": -0.88, "PBEsol": -0.95, "RPBE": -0.77}, "easiest_top_over_the_lowest_state_in_the_perfect_crystal_eV": {"r²SCAN": 2.1, "PBEsol": 2.44, "RPBE": 1.95}, "easiest_direction_less_the_perfect_crystal_eV": {"r²SCAN": -2.28, "PBEsol": -2.16, "RPBE": -2.18}, "agreement": "The methods agree on the sign. In r²SCAN, PBEsol and RPBE the activation energy is lower along the interface. They span 0.12 eV, or 5% of the largest.", "with_the_segregation_energy_counted": {"about": "That difference plus the segregation energy is the change in the activation energy of the flux of Mo, while it's dilute and in equilibrium with the perfect crystal. A strongly bound one soon fills its sites, and then gains less.", "easiest_direction_less_the_perfect_crystal_eV": {"r²SCAN": -3.15, "PBEsol": -3.11, "RPBE": -2.95}, "agreement": "The methods agree on the sign. In r²SCAN, PBEsol and RPBE that flux has a lower activation energy along the interface. They span 0.20 eV, or 6% of the largest."}, "log10_rates": {"about": "The common logarithm of (kT/h) exp(−E/kT), per second, with that activation energy as E. The prefactor is assumed, and entropies and correlation are left out, so it may be off by a few powers of ten.", "at_100_C": {"easiest direction": {"r²SCAN": -27.4, "PBEsol": -32.9, "RPBE": -23.8, "spread": 9.1}, "perfect crystal": {"r²SCAN": -58.2, "PBEsol": -62.1, "RPBE": -53.3, "spread": 8.8}}, "at_400_C": {"easiest direction": {"r²SCAN": -9.2, "PBEsol": -12.2, "RPBE": -7.2, "spread": 5.0}, "perfect crystal": {"r²SCAN": -26.2, "PBEsol": -28.4, "RPBE": -23.5, "spread": 4.9}}}}, "structures": {"of": "Mo in place of Ru, with one Ru vacancy, at the interface, relaxed in r²SCAN", "cell_A": [[10.8172, 0.0, 0.0], [-5.4086, 9.368, 0.0], [-5.4086, 3.1227, 22.3276]], "interface_at_z_A": 11.16, "symbols": "Ta Ta Ta Ta Ta Ta Ta Ta Ta Ta Ta Ta Ta N N N N N N N N N N N N N Ru Ru Ru Ru Ru Ru Ru Ru Ru Ru Ru Ru Ru Ru Ru Ru N N N N N N N N N N N N N Ta Ta Ta Ta Ta Ta Ta Ta Ta Ta Ta Ta Ta N N N N N N N N N N N N N Ta Ta Ta Ta Ta Ta Ta Ta Ta Ta Ta Ta Ta N N N N N N N N N N N N N Ru Ru Ru Ru Ru Ru Ru Ru Ru Ru Ru Ru Ru Ru Ru Ru Ru Ru Ru Ru Ru Ru Ru Ru Ru Ru Ru Ru Ru Ru Ru Ru Ru Ru Ru Ru Ru Ru Ru Ru Ru Ru Ru Ru Ru Ru Ru Ru Ru Ru Ru Ru Ru Ru Ru Ru Ru Ru Ru Ru Ru Ru Ru Ru Ru Ru Ru Ru Ru Ru Ru Ru Ru Ru Ru Ru Ru Ru Mo", "lowest_form_A": [[-6.67, 8.16, 19.03], [-4.58, 6.02, 19.01], [-3.72, 8.9, 19.03], [-2.51, 3.83, 19.01], [-1.65, 6.72, 19.01], [-0.82, 9.62, 19.02], [-5.82, 11.03, 19.02], [0.41, 4.53, 19.03], [1.24, 7.45, 19.03], [-8.73, 10.32, 19.03], [-2.92, 11.77, 19.06], [3.3, 5.28, 19.02], [5.38, 3.14, 19.03], [-4.97, 7.68, 20.16], [-2.92, 5.52, 20.11], [-2.04, 8.37, 20.16], [-0.89, 3.34, 20.16], [-0.02, 6.23, 20.16], [0.83, 9.14, 20.27], [-4.19, 10.52, 20.27], [2.05, 4.13, 20.27], [2.89, 6.96, 20.27], [-7.06, 9.83, 20.27], [-1.19, 11.28, 20.27], [-5.82, 4.86, 20.16], [-9.16, 12.03, 20.16], [3.92, 3.11, 22.01], [2.55, 5.54, 21.94], [1.13, 7.89, 22.0], [-0.23, 10.15, 21.94], [-4.21, 3.13, 22.05], [-5.6, 5.44, 22.06], [-6.99, 7.84, 22.0], [-8.3, 10.2, 22.0], [-1.51, 3.24, 22.06], [-2.92, 5.52, 22.1], [-4.34, 7.84, 22.05], [-5.66, 10.25, 21.94], [1.16, 3.28, 22.01], [-0.2, 5.6, 22.05], [-1.64, 7.88, 22.06], [-3.02, 10.18, 22.01], [-4.92, 7.66, 12.12], [-2.89, 5.48, 12.15], [-2.02, 8.33, 12.13], [-0.85, 3.32, 12.11], [0.02, 6.16, 12.12], [0.94, 9.15, 11.96], [-4.15, 10.49, 12.02], [2.09, 4.06, 11.98], [2.95, 6.91, 12.0], [-7.05, 9.81, 11.98], [4.22, 1.81, 12.0], [5.05, 4.75, 12.06], [7.12, 2.53, 12.06], [-6.63, 8.12, 13.25], [-4.56, 5.97, 13.25], [-3.7, 8.86, 13.27], [-2.48, 3.78, 13.26], [-1.62, 6.68, 13.26], [-0.77, 9.56, 13.25], [-5.79, 11.0, 13.26], [0.46, 4.49, 13.25], [1.29, 7.41, 13.23], [2.14, 10.28, 13.3], [2.54, 2.36, 13.18], [3.35, 5.23, 13.21], [5.43, 3.06, 13.2], [-4.98, 7.66, 14.74], [-2.9, 5.49, 14.75], [-2.04, 8.38, 14.75], [-0.81, 3.32, 14.74], [0.03, 6.21, 14.74], [0.86, 9.1, 14.72], [-4.13, 10.54, 14.72], [2.11, 4.04, 14.71], [2.93, 6.93, 14.7], [-7.04, 9.81, 14.73], [-1.23, 11.26, 14.7], [5.0, 4.77, 14.72], [-3.73, 2.61, 14.74], [-6.64, 8.14, 16.14], [-4.57, 5.98, 16.13], [-3.72, 8.87, 16.14], [-2.48, 3.82, 16.14], [-1.64, 6.7, 16.14], [-0.81, 9.59, 16.14], [-5.8, 11.02, 16.14], [0.44, 4.53, 16.14], [1.26, 7.42, 16.13], [2.1, 10.3, 16.15], [2.51, 2.38, 16.13], [3.34, 5.26, 16.12], [5.42, 3.1, 16.13], [-4.99, 7.67, 17.54], [-2.91, 5.51, 17.52], [-2.06, 8.4, 17.54], [-0.82, 3.33, 17.54], [0.01, 6.23, 17.54], [0.84, 9.12, 17.56], [-4.14, 10.55, 17.56], [2.08, 4.06, 17.55], [2.91, 6.95, 17.55], [-7.06, 9.82, 17.56], [-1.25, 11.28, 17.55], [4.98, 4.79, 17.53], [-3.74, 2.62, 17.54], [7.9, 0.85, 1.76], [6.56, 3.18, 1.76], [5.18, 5.53, 1.76], [3.82, 7.87, 1.76], [-0.23, 0.84, 1.79], [-1.57, 3.2, 1.76], [-2.93, 5.53, 1.74], [-4.3, 7.86, 1.76], [2.48, 0.85, 1.8], [1.13, 3.2, 1.8], [-0.22, 5.56, 1.76], [-1.58, 7.88, 1.76], [5.2, 0.85, 1.79], [3.84, 3.19, 1.81], [2.48, 5.55, 1.79], [1.13, 7.89, 1.76], [3.82, 9.45, 3.91], [7.89, 2.42, 3.89], [6.52, 4.76, 3.89], [5.17, 7.1, 3.89], [-4.29, 9.46, 3.91], [-0.23, 2.43, 3.91], [-1.58, 4.77, 3.87], [-2.94, 7.12, 3.87], [-1.59, 9.47, 3.92], [2.47, 2.43, 3.94], [1.12, 4.77, 3.93], [-0.23, 7.12, 3.89], [1.12, 9.46, 3.91], [5.18, 2.43, 3.92], [3.81, 4.76, 3.92], [2.46, 7.11, 3.92], [2.46, 10.25, 6.07], [6.51, 3.22, 6.05], [5.15, 5.57, 6.06], [3.8, 7.91, 6.05], [-5.67, 10.25, 6.06], [-1.6, 3.23, 6.04], [-2.96, 5.57, 6.02], [-4.31, 7.91, 6.04], [-2.96, 10.25, 6.08], [1.1, 3.22, 6.09], [-0.25, 5.57, 6.05], [-1.61, 7.91, 6.04], [-0.25, 10.26, 6.07], [3.81, 3.23, 6.11], [2.45, 5.58, 6.08], [1.1, 7.92, 6.05], [3.78, 9.5, 8.23], [7.86, 2.44, 8.19], [6.49, 4.8, 8.16], [5.14, 7.16, 8.15], [-4.33, 9.49, 8.21], [-0.27, 2.44, 8.19], [-1.61, 4.8, 8.13], [-2.97, 7.14, 8.13], [-1.61, 9.5, 8.2], [2.47, 2.49, 8.23], [1.1, 4.81, 8.21], [-0.26, 7.15, 8.14], [1.1, 9.49, 8.21], [5.12, 2.46, 8.23], [3.78, 4.77, 8.23], [2.44, 7.16, 8.2], [6.54, 3.24, 10.25], [5.17, 5.52, 10.23], [3.79, 7.86, 10.29], [-5.67, 10.31, 10.34], [-1.52, 3.3, 10.23], [-2.95, 5.57, 10.18], [-4.38, 7.86, 10.21], [-3.03, 10.31, 10.28], [1.12, 3.33, 10.28], [-0.27, 5.69, 10.21], [-1.7, 7.96, 10.21], [-0.4, 10.28, 10.35], [2.45, 5.6, 10.32], [1.03, 7.96, 10.25], [2.38, 10.33, 10.45]], "top_of_the_easiest_route_A": [[-6.67, 8.16, 19.03], [-4.58, 6.02, 19.01], [-3.72, 8.9, 19.03], [-2.51, 3.83, 19.01], [-1.65, 6.72, 19.01], [-0.82, 9.62, 19.02], [-5.82, 11.03, 19.02], [0.41, 4.53, 19.03], [1.24, 7.45, 19.03], [-8.73, 10.32, 19.03], [-2.92, 11.77, 19.06], [3.3, 5.28, 19.02], [5.38, 3.14, 19.03], [-4.97, 7.68, 20.16], [-2.92, 5.52, 20.11], [-2.04, 8.37, 20.16], [-0.89, 3.34, 20.16], [-0.02, 6.23, 20.16], [0.83, 9.14, 20.27], [-4.19, 10.52, 20.27], [2.05, 4.13, 20.27], [2.89, 6.96, 20.27], [-7.06, 9.83, 20.27], [-1.19, 11.28, 20.27], [-5.82, 4.86, 20.16], [-9.16, 12.03, 20.16], [3.92, 3.11, 22.01], [2.55, 5.54, 21.94], [1.13, 7.89, 22.0], [-0.23, 10.15, 21.94], [-4.21, 3.13, 22.05], [-5.6, 5.44, 22.06], [-6.99, 7.84, 22.0], [-8.3, 10.2, 22.0], [-1.51, 3.24, 22.06], [-2.92, 5.52, 22.1], [-4.34, 7.84, 22.05], [-5.66, 10.25, 21.94], [1.16, 3.28, 22.01], [-0.2, 5.6, 22.05], [-1.64, 7.88, 22.06], [-3.02, 10.18, 22.01], [-4.93, 7.74, 12.12], [-2.89, 5.53, 12.15], [-2.04, 8.41, 12.09], [-0.75, 3.28, 12.0], [0.03, 6.23, 12.09], [0.84, 9.15, 11.98], [-4.12, 10.58, 12.06], [2.18, 4.15, 12.0], [2.96, 6.99, 12.05], [-7.06, 9.89, 12.04], [4.23, 1.97, 12.04], [5.04, 4.88, 12.14], [7.08, 2.67, 12.1], [-6.63, 8.21, 13.24], [-4.54, 6.05, 13.26], [-3.69, 8.93, 13.27], [-2.43, 3.84, 13.23], [-1.62, 6.73, 13.26], [-0.8, 9.63, 13.24], [-5.79, 11.04, 13.27], [0.47, 4.56, 13.22], [1.28, 7.47, 13.24], [2.11, 10.34, 13.24], [2.54, 2.44, 13.24], [3.35, 5.32, 13.27], [5.44, 3.16, 13.27], [-4.96, 7.71, 14.74], [-2.88, 5.53, 14.74], [-2.04, 8.43, 14.74], [-0.8, 3.37, 14.72], [0.03, 6.26, 14.73], [0.85, 9.14, 14.71], [-4.12, 10.58, 14.75], [2.1, 4.1, 14.72], [2.92, 6.99, 14.73], [-7.05, 9.86, 14.73], [-1.22, 11.32, 14.73], [5.01, 4.83, 14.75], [-3.71, 2.66, 14.73], [-6.64, 8.18, 16.14], [-4.56, 6.02, 16.14], [-3.72, 8.9, 16.15], [-2.48, 3.85, 16.13], [-1.64, 6.73, 16.13], [-0.81, 9.62, 16.14], [-5.8, 11.05, 16.14], [0.43, 4.57, 16.13], [1.26, 7.46, 16.14], [2.1, 10.34, 16.14], [2.52, 2.41, 16.15], [3.34, 5.3, 16.14], [5.42, 3.14, 16.14], [-4.99, 7.7, 17.54], [-2.9, 5.53, 17.52], [-2.06, 8.42, 17.54], [-0.82, 3.35, 17.53], [0.01, 6.25, 17.54], [0.85, 9.14, 17.56], [-4.14, 10.57, 17.56], [2.08, 4.08, 17.56], [2.91, 6.97, 17.56], [-7.06, 9.84, 17.56], [-1.24, 11.3, 17.56], [4.99, 4.82, 17.54], [-3.73, 2.64, 17.54], [7.9, 0.82, 1.76], [6.56, 3.16, 1.76], [5.18, 5.51, 1.76], [3.82, 7.84, 1.75], [-0.23, 0.82, 1.8], [-1.57, 3.18, 1.75], [-2.93, 5.52, 1.74], [-4.3, 7.84, 1.76], [2.48, 0.83, 1.8], [1.14, 3.18, 1.81], [-0.23, 5.54, 1.76], [-1.58, 7.86, 1.75], [5.2, 0.83, 1.79], [3.84, 3.17, 1.8], [2.48, 5.53, 1.79], [1.13, 7.87, 1.76], [3.82, 9.4, 3.9], [7.88, 2.37, 3.89], [6.52, 4.72, 3.87], [5.16, 7.06, 3.9], [-4.29, 9.41, 3.92], [-0.23, 2.38, 3.91], [-1.59, 4.74, 3.87], [-2.95, 7.07, 3.87], [-1.59, 9.42, 3.91], [2.46, 2.37, 3.94], [1.12, 4.72, 3.91], [-0.24, 7.08, 3.88], [1.12, 9.41, 3.91], [5.17, 2.38, 3.91], [3.8, 4.71, 3.93], [2.46, 7.06, 3.91], [2.46, 10.17, 6.06], [6.5, 3.14, 6.05], [5.15, 5.49, 6.05], [3.8, 7.83, 6.06], [-5.67, 10.16, 6.06], [-1.64, 3.18, 5.98], [-2.97, 5.51, 6.01], [-4.32, 7.84, 6.05], [-2.96, 10.18, 6.09], [1.1, 3.16, 6.08], [-0.25, 5.5, 6.04], [-1.6, 7.84, 6.04], [-0.24, 10.18, 6.06], [3.79, 3.14, 6.09], [2.44, 5.49, 6.08], [1.1, 7.84, 6.04], [3.85, 9.38, 8.23], [7.83, 2.35, 8.16], [6.49, 4.69, 8.14], [5.13, 7.03, 8.15], [-4.34, 9.41, 8.23], [-0.33, 2.38, 8.08], [-1.63, 4.75, 8.1], [-2.98, 7.06, 8.12], [-1.57, 9.37, 8.2], [2.37, 2.33, 8.3], [1.1, 4.66, 8.24], [-0.24, 7.04, 8.16], [1.12, 9.4, 8.21], [5.12, 2.34, 8.22], [3.76, 4.68, 8.2], [2.43, 7.04, 8.19], [2.68, 10.2, 10.32], [6.53, 3.08, 10.24], [5.15, 5.36, 10.21], [3.74, 7.65, 10.28], [-1.69, 3.3, 10.14], [-2.99, 5.54, 10.17], [-4.43, 7.77, 10.21], [-2.93, 10.02, 10.28], [-0.27, 5.56, 10.24], [-1.68, 7.79, 10.2], [-0.25, 10.14, 10.34], [3.75, 3.05, 10.33], [2.5, 5.37, 10.36], [1.06, 7.84, 10.28], [-5.11, 11.34, 10.4]]}, "run_times": ["search for forms and paths on the learned potential PET-MAD, 19 runs (95 to 187 atoms): 2 to 3,788 s each on 8 vCPUs (AMD EPYC, Intel Xeon).", "search for forms and paths on the learned potential PET-MAD, 2 runs (186 to 188 atoms): 3,674 to 9,541 s each on 16 vCPUs (AMD EPYC).", "force constants on the learned potential PET-MAD, from which DFT's optimiser starts, 14 runs (186 to 187 atoms): 53 to 385 s each on 8 vCPUs (AMD EPYC, Intel Xeon).", "r²SCAN relaxations of forms, paths and saddles in the DFT code, 17 runs (186 to 187 atoms): 14 to 244 s each on one H100.", "r²SCAN single point, with a search for lower electronic states, in the DFT code, 9 runs (186 to 187 atoms): 88 to 111 s each on one H100.", "PBEsol stresses of the perfect crystal, for its lattice, in the DFT code (2 atoms): 13 s on 16 vCPUs (AMD EPYC).", "PBEsol single point, with a search for lower electronic states, in the DFT code, 5 runs (186 to 187 atoms): 42 to 52 s each on one H100.", "RPBE stresses of the perfect crystal, for its lattice, in the DFT code (2 atoms): 13 s on 16 vCPUs (AMD EPYC).", "RPBE single point, with a search for lower electronic states, in the DFT code, 5 runs (186 to 187 atoms): 45 to 61 s each on one H100.", "r²SCAN single point, with a search for lower electronic states, in the DFT code (187 atoms): 135 s on one H200.", "PBEsol single point, with a search for lower electronic states, in the DFT code (187 atoms): 78 s on one H200.", "RPBE single point, with a search for lower electronic states, in the DFT code (187 atoms): 97 s on one H200.", "r²SCAN relaxations of forms, paths and saddles in the DFT code, 21 runs (95 to 96 atoms): 152 to 2,478 s each on 8 vCPUs (AMD EPYC, Intel Xeon).", "r²SCAN single point, with a search for lower electronic states, in the DFT code, 11 runs (95 to 96 atoms): 584 to 2,020 s each on 8 vCPUs (AMD EPYC, AMD EPYC 9755, Intel Xeon).", "PBEsol single point, with a search for lower electronic states, in the DFT code, 5 runs (95 to 96 atoms): 355 to 1,407 s each on 8 vCPUs (AMD EPYC, Intel Xeon).", "RPBE single point, with a search for lower electronic states, in the DFT code, 5 runs (95 to 96 atoms): 338 to 1,329 s each on 8 vCPUs (AMD EPYC, Intel Xeon)."]}